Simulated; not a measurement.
{"series": "WCl3*, on the clean faces of conductors", "what_changes": "the face", "about": "These values are gathered from the members' own records, and the series may have further members that aren't given here. A pair of members is compared in the methods that have both. The methods disagree on it if two put it in opposite orders, each by more than any stated margin, and it's otherwise too close to tell if one is within that margin. Signs are counted likewise. A percentage is null where the mean size is within the margin. Agreement between methods doesn't show that they're right.", "quantities": [{"quantity": "the energy of WCl3(g) → WCl3*, in eV", "methods_and_checks": ["Plane-wave PAW DFT. rev-vdW-DF2 made the structures and vibrations, from starts that learned potentials proposed, and r²SCAN+rVV10, optB88-vdW and RPBE are single points on those structures. optB88-vdW is close kin to rev-vdW-DF2, so their agreement shows little, and RPBE has no dispersion, so it binds large fragments too weakly. A star marks what is adsorbed. Each fragment is alone in its cell on a clean face, where a film that grows is crowded and rough. Energies are electronic, with no zero-point energy unless they say so. Against 9 binding energies of H, O and small molecules on Ru, Rh and Ir, derived from measurements, the mean absolute error was 0.33 eV (29% of the mean size) in rev-vdW-DF2, 0.49 (43%) in r²SCAN+rVV10, 0.33 (29%) in optB88-vdW and 0.29 (25%) in RPBE. In rev-vdW-DF2, all of them were too strong. RPBE's error is mostly that of NH₃ and two alkanes, which it binds too weakly or not at all. In rev-vdW-DF2, 7 differences between them of over 0.2 eV (0.61 on average) were 25% off, and 100% had the right sign. So rev-vdW-DF2 missed our pass mark (0.2 eV and 25%, with differences under 50% off and 85% right in sign). Trends between faces are barely tested. No measured case had a halogen, a precursor or a large ligand, or was on Mo or a compound. In all 26 whole reactions that were checked against tabulated enthalpies (of metal halides, carbonyls and RuO₄), all four methods put the way from the gaseous precursor to the film too far uphill, by a mean 1.6 to 1.9 eV a molecule (47% to 57% of the mean size). Their spread doesn't show this error, and how it's shared among the steps is unknown."], "members": [{"member": "W(110)", "note": "In DFT 1 of its 5 starts didn't stay whole, and the lowest of those became WCl2* + Cl*, so this minimum may be a high and short-lived one, whose energy is no guide to how strongly the face binds it.", "rev-vdW-DF2": -5.78, "r²SCAN+rVV10": -5.81, "optB88-vdW": -5.67, "RPBE": -4.24}, {"member": "tetragonal WSi₂(112)", "rev-vdW-DF2": -5.31, "r²SCAN+rVV10": -5.34, "optB88-vdW": -5.13, "RPBE": -3.88}], "agreement": {"margin": 0.05, "all methods but RPBE": {"on_each_member's_sign": {"agree": 2, "disagree": 0}, "on_each_pair's_order": {"agree": 1, "disagree": 0}}, "all methods": {"on_each_member's_sign": {"agree": 2, "disagree": 0}, "on_each_pair's_order": {"agree": 1, "disagree": 0}}, "r²SCAN+rVV10 against rev-vdW-DF2": {"on_each_member's_sign": {"agree": 2, "disagree": 0}, "on_each_pair's_order": {"agree": 1, "disagree": 0}, "mean_difference": -0.03, "mean_absolute_difference_as_percent_of_the_mean_size": 0.5, "mean_absolute_difference_in_changes_between_members_as_percent_of_their_mean_size": 0.0}, "optB88-vdW against rev-vdW-DF2": {"on_each_member's_sign": {"agree": 2, "disagree": 0}, "on_each_pair's_order": {"agree": 1, "disagree": 0}, "mean_difference": 0.145, "mean_absolute_difference_as_percent_of_the_mean_size": 2.6, "mean_absolute_difference_in_changes_between_members_as_percent_of_their_mean_size": 14.9}, "RPBE against rev-vdW-DF2": {"on_each_member's_sign": {"agree": 2, "disagree": 0}, "on_each_pair's_order": {"agree": 1, "disagree": 0}, "mean_difference": 1.48, "mean_absolute_difference_as_percent_of_the_mean_size": 26.8, "mean_absolute_difference_in_changes_between_members_as_percent_of_their_mean_size": 23.4}}}]}